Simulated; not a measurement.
{"formula": "Ca3Pd2Au2", "space_group": "C2/m", "property": "Bader charges", "method": {"name": "r²SCAN, with Bader's analysis of the density", "program": "our DFT code", "known_error": "In our tests on over 100 crystals, our DFT code's and VASP's mean charges of an element differed by 0.01 e in the median, and by about 0.3 e at most, in perchlorates, where our DFT code's match a calculation with all the electrons."}, "notes": ["A Bader charge is not an oxidation state: in a salt it's usually smaller, and in an alloy it also counts how the atoms share the space.", "Our own script averages the atoms' charges, and gives any maximum of the density on a bond between two like atoms of a non-metal or metalloid to those atoms.", "Electrons between the atoms, as in an electride, count as an atom's unless the density has a maximum there.", "The values leave out spin–orbit coupling."], "values": {"mean_charges_e": {"Ca": 1.36, "Pd": -1.03, "Au": -1.02}, "mean_basin_volumes_Å3": {"Ca": 14.0, "Pd": 26.2, "Au": 30.5}}, "structure": {"cell": {"a": 9.977, "b": 4.22, "c": 7.396, "beta": 92.61}, "sites": [["Ca", "2a", 0, 0, 0], ["Ca", "4i", 0.3674, 0, 0.6419], ["Pd", "4i", 0.0834, 0, 0.6458], ["Au", "4i", 0.3043, 0, 0.133]], "relaxed_in": "r²SCAN", "starting_structure": "a calculated one from the Alexandria database"}, "ground_state": {"method": "r²SCAN", "program": "our DFT code", "energy_above_hull_meV_per_atom": 109, "magnetic_order": "none"}, "run_times": {"this_property": ["Our DFT code, r²SCAN single point with Bader charges (7 atoms, 576 k-points): 9 s on 16 vCPUs (AMD EPYC)."]}}